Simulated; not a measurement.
{"formula": "Ni2GeSe4", "space_group": "Pnma", "property": "refractive index and optical absorption", "method": {"name": "r²SCAN by independent particles, moved to HSE06's gap, without excitons, local fields, phonons or spin–orbit coupling", "program": "dft", "known_error": "We have no test on magnets, and in our tests on 54 other crystals with direct gaps over 1.2 eV, it missed the refractive index measured below the gap by 3% on average."}, "notes": ["HSE06 can open a false gap in a magnetic chalcogenide, pnictide or intermetallic compound of V, Cr, Fe, Co or Ni that is really a metal, or make a real gap far too wide: in one of our tests three times the measured one.", "The onsets share the error of HSE06's gap. In our tests on 44 magnetic insulators of 3d metals, HSE06 missed the measured gap, mostly an edge of absorption, by 0.7 eV on average, and was usually too wide.", "Coordinates of k are in the reciprocal axes of the conventional cell.", "The remaining notes are on the crystal's structure and ground state.", "r²SCAN's large moments can open a gap in a chalcogenide or pnictide of Fe, Co or Ni that is really a metal, as FeSe is, though a real gap may also be over twice as wide.", "r²SCAN can choose the wrong magnetic order, or give one to a crystal that really has none."], "caution": "Some of these results are doubtful; see the notes after them.", "values": {"refractive_index_at_long_wavelengths": 3.28, "electronic_permittivity": 10.8, "refractive_index_at_589_nm": 4.4, "refractive_index_at_589_nm_by_polarisation": {"along a": 4.37, "along b": 4.38, "along c": 4.44}, "birefringence_at_long_wavelengths": 0.183, "birefringence_at_589_nm": 0.069, "abbe_number": null, "onset_of_direct_absorption_at_1_per_μm_eV": 1.83, "onset_above_band_gap_eV": 0.05, "onset_of_direct_absorption_at_10_per_μm_eV": 2.03, "direct_absorption_at_589_nm_per_μm": 13, "efficiency_of_an_ideal_solar_cell_0.5_μm_thick_by_direct_absorption_percent": 25.9}, "structure": {"cell": {"a": 12.704, "b": 7.383, "c": 6.069}, "sites": [["Ni", "4a", 0, 0, 0], ["Ni", "4c", 0.2346, 0.25, 0.4961], ["Ge", "4c", 0.4131, 0.25, 0.0753], ["Se", "4c", 0.0793, 0.25, 0.2463], ["Se", "4c", 0.4098, 0.25, 0.6864], ["Se", "8d", 0.1687, 0.5019, 0.7568]], "relaxed_in": "r²SCAN", "starting_structure": "a guess, made by putting other elements into another crystal's structure, and relaxing or resizing it with learned potentials"}, "ground_state": {"method": "r²SCAN", "program": "dft", "energy_above_hull_meV_per_atom": 15, "magnetic_order": "antiferromagnetic"}, "notes_on_the_results": {"notes": ["Every transition is moved up by 0.90 eV, which makes the least direct gap 1.79 eV, as in HSE06. That is also its band gap, to within 0.02 eV.", "The transition across r²SCAN's least direct gap, at a point near k = (0, 0, 0.25), is weak: its Kane energy 2|p|²/m is 0.10 eV, as a mean over polarisations (0.06 along a, 0.05 along b and 0.18 along c). The first transition at that point whose mean Kane energy is 1 eV or more lies 2.21 eV higher.", "The polarisations' onsets lie close together: their spread, from where one reaches 1 per μm to where all do, is 0.03 eV.", "Up to 9 eV, the mean ε₂, smoothed by 0.1 eV, has peaks of 13 at 2.6 eV and 8.4 at 7.6 eV.", "Light of 589 nm lies above the direct gap, so the index there is the real part of a complex one, which we haven't tested and which can change fast with the wavelength. The mean index doesn't rise from 656 nm to 486, where it is 4.24 and 4.08, so it has no Abbe number.", "Sunlight (AM1.5G) offers 20.4 mA/cm² above the band gap of 1.77 eV, of which a film 500 nm thick on a mirror, with no reflection at its front, absorbs 19.1. With only the radiative loss of a perfect absorber with that gap, a film's efficiency would be 25.9%. That is as uncertain as the absorption near the edge.", "The shift exceeds the gap that it corrects, so the strength of the absorption near the edge is uncertain. Where that absorption is strong, the index is uncertain too, even at long wavelengths. In a magnet one shift for all transitions is crude, and those within an ion's own shell, which colour many such crystals, are missing. Its magnetic order, with its orbitals, has less symmetry than the given structure, and so adds to any difference between polarisations. Domains, or warmth, would average that part out.", "The remaining notes are on the crystal's structure and ground state.", "A non-collinear magnetic order, of which none was calculated, is likely to be lower.", "In its magnetic order, a distortion shifts atoms by up to 0.07 Å, which is averaged out in the structure that is given."]}, "run_times": {"this_property": ["HSE06 single point with band energies (28 atoms, 18 k-points, bands at 11 k-points, spin-polarised): 5.6 min on 32 vCPUs (Intel Xeon).", "r²SCAN single point with independent-particle optics (28 atoms, 90 k-points, 377 bands, k·p interpolation between the k-points, spin-polarised): 3.8 min on 16 vCPUs (AMD EPYC).", "r²SCAN single point with independent-particle optics (28 atoms, 90 k-points, 1 k-point for the optics, 80 empty bands, spin-polarised): 8.8 min on 16 vCPUs (Intel Xeon).", "Together these used 6.4 vCPU-hours."]}}